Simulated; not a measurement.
{"formula": "Zn4TeSe3", "space_group": "P-43m", "property": "point defect", "of": {"defect": "N on Se's site"}, "method": {"name": "HSE06 supercell at one k-point, with the atoms relaxed from where r²SCAN+rVV10 left them after a search in PBEsol, and corrected for its size, with r²SCAN+rVV10's changes of energy in a larger supercell of 96 atoms", "program": "VASP 6.6.1, with our DFT code for the band gap and the permittivities, and pydefect 0.10.1 for the correction", "known_error": "Only two deep acceptors' levels were checked, which were 0.06 and 0.13 eV deeper than measured; those tests had no larger supercell and no relaxation in the hybrid."}, "notes": ["Charges from +3 to −1 were calculated, in a supercell of 48 atoms whose images lie 10.0 Å apart. There, at one mean-value k-point, away from Γ, VASP relaxed 20 defect structures with PBEsol, and then, with r²SCAN+rVV10, the best at each charge that the defect held. A relaxation stops, often at its first step in the second functional, once it is predicted to gain under 4 meV more in the first or 8 meV in the second, and that gain is counted. One that runs out of steps may have up to 50 meV left. The size correction (after Kumagai and Oba) uses a static permittivity of 9.7.", "Only the nearest neighbours are listed, so longer bonds may be left out.", "A shallow level's depth isn't the hybrid's own, since the model takes its mass and permittivity from the study in r²SCAN.", "The remaining notes are on the crystal's structure and ground state.", "The gap in r²SCAN+rVV10 is typically 20 to 30% too narrow, by our tests.", "With spin–orbit coupling a gap in r²SCAN+rVV10 is usually too narrow, so it needn't be nearer the real one than the gap without."], "structure": {"cell": {"a": 5.754}, "sites": [["Zn", "4e", 0.2591, 0.2591, 0.2591], ["Te", "1a", 0, 0, 0], ["Se", "3c", 0, 0.5, 0.5]], "relaxed_in": "r²SCAN+rVV10", "starting_structure": "an ordered model of a disordered alloy, made by putting other elements into a structure from the Materials Project or the Crystallography Open Database and relaxing it with the learned potential PET-OMat"}, "values": {"host_band_gap_eV": 2.13, "stable_charges": [0, -1], "transition_levels": [{"charges": "0/-1", "above_valence_band_eV": 0.1, "below_conduction_band_eV": 2.03, "kind": "shallow acceptor"}]}, "ground_state": {"method": "r²SCAN+rVV10", "program": "our DFT code", "energy_above_hull_meV_per_atom": 20, "magnetic_order": "none"}, "notes_on_the_results": {"notes": ["VASP then relaxed the perfect cell and five of the defect's structures in HSE06, on the same lattice but without dispersion forces. The perfect cell's atoms hardly moved. The valence-band top is the perfect cell's highest level, moved by r²SCAN's step from its k-point to the true top, and the gap of 2.1 eV is HSE06's by our DFT code. These values leave out spin–orbit coupling, which narrows the ground state's gap by 0.17 eV.", "With r²SCAN+rVV10, VASP also relaxed the states that are stable or nearly so in a larger supercell, of 96 atoms whose images lie 14.1 Å apart, and corrected them likewise. That changed their energies by −0.01 eV at −1. HSE06 wasn't run in that cell, and its energies at those charges are given the same changes.", "As the Fermi level rises through the gap, the defect's charge goes from 0 to −1. (0/−1) is shallow: no deeper state of its hole was found, and a hydrogen-like model with a calculated band mass of 0.68 free-electron masses binds it by roughly 0.098 eV. No positive state was found to be stable in the gap (though the crossing (+1/−1) lies only 0.21 eV inside the valence band).", "Counting from the valence-band top, the study from r²SCAN+rVV10's energies, in the same gap, has (0/−1) shallow, about 0.098 eV from the valence-band top by a hydrogen-like model.", "At a charge of −1, it has 4 Zn at 1.97 Å, where Se had 4 Zn at 2.46 Å.", "At a charge of +1 it can rearrange, but the best such structure that was found misses being stable by 0.51 eV where it comes nearest: it has 3 Zn at 2.01 Å and 1 Te at 2.18 Å, where Se had 4 Zn at 2.46 Å (of which 1 Zn is now 4.29 Å away), and lies 1.2 Å off the site, and one Te atom has moved 0.8 Å towards the defect's site.", "The defect's own relaxation in HSE06 gained 0.04 eV at +3, 0.07 eV at +2, 0.02 eV at +1, 0.00 eV at 0 and 0.00 eV at −1."]}, "run_times": {"this_property": ["Our DFT code, r²SCAN single point, 2 runs (8 atoms): 8 s (54 k-points) and 8 s (256 k-points) on 4 vCPUs (AMD EPYC).", "Our DFT code, r²SCAN single point with band energies, 3 runs (8 atoms): from 7 s (54 k-points, bands at 3 k-points) to 10 s (54 k-points, bands at 36 k-points) on 4 vCPUs (AMD EPYC), summing to 25 s.", "Our DFT code, HSE06 single point (8 atoms, 54 k-points): 17 s on 16 vCPUs (AMD EPYC).", "Our DFT code, r²SCAN DFPT Γ-point phonons, permittivity and Born charges with their ground state (8 atoms, 5×5×5 k-mesh, 7×7×7 k-mesh for the density and further k-points of its own for the field's response): 40 s on 16 vCPUs (AMD EPYC).", "pydefect, finite-size charge corrections, 26 runs: 2 to 5 s each on 4 vCPUs, summing to 63 s.", "Its runs, timed or not, include those on the perfect crystal, and the semilocal search for the defect's structures."]}}